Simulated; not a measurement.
{"formula": "NaCoBr3", "space_group": "Ama2", "property": "refractive index and optical absorption", "method": {"name": "r²SCAN+U+rVV10 by independent particles, moved to HSE06's gap, without excitons, local fields, phonons or spin–orbit coupling", "program": "dft", "known_error": "We have no test on magnets, and in our tests on 54 other crystals with direct gaps over 1.2 eV, it missed the refractive index measured below the gap by 3% on average."}, "notes": ["In a magnet one shift for all transitions is crude, and those within an ion's own shell, which colour many such crystals, are missing. Local fields would lower the index and the absorption most for light polarised perpendicular to its layers. In our tests on four layered semiconductors, that index less the one within the layers was 0.2 to 0.6 too high, so a large birefringence may be half the real one, and a small one many times too small or of the wrong sign.", "The onsets share the error of HSE06's gap. In our tests on 44 magnetic insulators of 3d metals, HSE06 missed the measured gap, mostly an edge of absorption, by 0.7 eV on average, and was usually too wide.", "The remaining notes are on the crystal's structure and ground state.", "In our tests on five chlorides and bromides, the gap in r²SCAN with a U was up to 1.5 eV too narrow.", "r²SCAN+U+rVV10 can choose the wrong magnetic order, or give one to a crystal that really has none."], "values": {"refractive_index_at_long_wavelengths": 1.73, "electronic_permittivity": 3.0, "refractive_index_at_589_nm": 1.77, "refractive_index_at_589_nm_by_polarisation": {"along a": 1.77, "along b": 1.74, "along c": 1.79}, "birefringence_at_long_wavelengths": 0.037, "birefringence_at_589_nm": 0.043, "abbe_number": 28, "onset_of_direct_absorption_at_1_per_μm_eV": 4.16, "onset_above_band_gap_eV": 0.16, "onset_of_direct_absorption_at_10_per_μm_eV": 4.39, "direct_absorption_at_589_nm_per_μm": 0, "efficiency_of_an_ideal_solar_cell_0.5_μm_thick_by_direct_absorption_percent": 0.0}, "structure": {"cell": {"a": 4.045, "b": 22.389, "c": 6.701}, "sites": [["Na", "4b", 0.25, 0.1729, 0], ["Co", "4b", 0.25, 0.3819, 0.0633], ["Br", "4b", 0.25, 0.07, 0.7001], ["Br", "4b", 0.25, 0.2839, 0.2166], ["Br", "4b", 0.25, 0.3921, 0.7112]], "relaxed_in": "r²SCAN+U+rVV10 (U = 2.3 eV on Co)", "starting_structure": "a calculated one from the Alexandria database"}, "ground_state": {"method": "r²SCAN+U+rVV10", "program": "dft", "energy_above_hull_meV_per_atom": 58, "magnetic_order": "antiferromagnetic"}, "notes_on_the_results": {"notes": ["Every transition is moved up by 1.00 eV, which makes the least direct gap 4.01 eV, as in HSE06. That is also its band gap.", "The transition across r²SCAN+U+rVV10's least direct gap is forbidden or nearly so: its Kane energy 2|p|²/m is under 0.01 eV. The first transition at that point whose mean Kane energy is 1 eV or more lies 2.39 eV higher.", "Some polarisation reaches 1 per μm at 4.14 eV, and at 4.22 eV all of them do, a spread of 0.08 eV. By axis, it is first reached at 4.14 eV along a, 4.22 eV along b and 4.18 eV along c.", "Up to 11 eV, the mean ε₂, smoothed by 0.1 eV, has peaks of 1.2 at 4.7 eV, 1.4 at 6.2 eV and 2.0 at 7.3 eV."]}, "run_times": {"this_property": ["HSE06 single point with band energies (20 atoms, 15 k-points, bands at 6 k-points, spin-polarised): 2.8 min on 16 vCPUs (Intel Xeon).", "r²SCAN+U+rVV10 single point with independent-particle optics (20 atoms, 72 k-points, 220 bands, k·p interpolation between the k-points, spin-polarised): 5.4 min on 16 vCPUs (Intel Xeon).", "r²SCAN+U+rVV10 single point with independent-particle optics (20 atoms, 72 k-points, 1 k-point for the optics, 65 empty bands, spin-polarised): 69 s on 16 vCPUs (AMD EPYC).", "Together these used 2.5 vCPU-hours."]}}